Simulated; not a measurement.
{"series": "Core levels of the products of the adsorption of the disubstituted silanes, SiH2X2, on hydroxylated hexagonal La₂O₃(0001), with 10.0 OH per nm²", "what_changes": "the group X", "about": "These values are gathered from the members' own records, and the series may have further members that aren't given here. A pair of members is compared in the methods that have both. The methods disagree on it if two put it in opposite orders, each by more than any stated margin, and it's otherwise too close to tell if one is within that margin. Signs are counted likewise. A percentage is null where the mean size is within the margin. Agreement between methods doesn't show that they're right.", "quantities": [{"quantity": "Si 2p3/2 binding energy from the clean face's vacuum level, in eV", "methods_and_checks": ["Plane-wave PAW DFT in VASP 6.6.1, as the difference of total energies with and without a core hole, corrected on a surface for the hole's periodic images. Each functional takes the same structure, which r²SCAN+rVV10 in our DFT code relaxed, mostly from a learned potential's proposal. Each element's binding energies are tied to one measured line, so the functionals' agreement on their size shows little, and it's their changes between members that test them. The runs have a frozen core, and on our test molecules r²SCAN's 2p shifts of Al, Si, P and S were on average 6 to 7% larger than all-electron PySCF's, by up to 0.6 eV, and some metals' were off by as large a share or more. A small shift whose initial- and final-state parts nearly cancel can be off by a larger one. A member with unlike atoms of an element gives the sort that its note names. Unless the quantity names an element, that atom can be of another element from one member to the next, as the one that binds comes first. Outside metals each face has its own zero, its vacuum level, so a change of binding energy between faces includes that of their potentials, and spectra wouldn't show it as it stands. Members can differ in their site and coverage, and their own records have the known errors."], "members": [{"member": "SiH2Cl2", "note": "2p3/2 of Si in SiH2, bonded to 2 H, and to 2 O of the surface; its own record has a doubt; its sort is unchecked against measurements. Its energy was slow to settle, as La₂O₃'s is without a hole too.", "r²SCAN": 106.26, "HSE06": 106.33, "PBEsol": 106.07}, {"member": "SiH2I2", "note": "2p3/2 of Si in H2ISi, bonded to 2 H and I, and to O of the surface; its own record has a doubt; its sort is unchecked against measurements. Its energy was slow to settle, as La₂O₃'s is without a hole too.", "r²SCAN": 104.97, "HSE06": 105.04, "PBEsol": 104.88}], "agreement": {"margin": 0.1, "all methods": {"on_each_member's_sign": {"agree": 2, "disagree": 0}, "on_each_pair's_order": {"agree": 1, "disagree": 0}}, "HSE06 against r²SCAN": {"on_each_member's_sign": {"agree": 2, "disagree": 0}, "on_each_pair's_order": {"agree": 1, "disagree": 0}, "mean_difference": 0.07, "mean_absolute_difference_as_percent_of_the_mean_size": 0.1, "mean_absolute_difference_in_changes_between_members_as_percent_of_their_mean_size": 0.0}, "PBEsol against r²SCAN": {"on_each_member's_sign": {"agree": 2, "disagree": 0}, "on_each_pair's_order": {"agree": 1, "disagree": 0}, "mean_difference": -0.14, "mean_absolute_difference_as_percent_of_the_mean_size": 0.1, "mean_absolute_difference_in_changes_between_members_as_percent_of_their_mean_size": 7.8}}}, {"quantity": "shift of the named atom's line from the free molecule's, in eV", "methods_and_checks": ["Plane-wave PAW DFT in VASP 6.6.1, as the difference of total energies with and without a core hole, corrected on a surface for the hole's periodic images. Each functional takes the same structure, which r²SCAN+rVV10 in our DFT code relaxed, mostly from a learned potential's proposal. Each element's binding energies are tied to one measured line, so the functionals' agreement on their size shows little, and it's their changes between members that test them. The runs have a frozen core, and on our test molecules r²SCAN's 2p shifts of Al, Si, P and S were on average 6 to 7% larger than all-electron PySCF's, by up to 0.6 eV, and some metals' were off by as large a share or more. A small shift whose initial- and final-state parts nearly cancel can be off by a larger one. A member with unlike atoms of an element gives the sort that its note names. Unless the quantity names an element, that atom can be of another element from one member to the next, as the one that binds comes first. Outside metals each face has its own zero, its vacuum level, so a change of binding energy between faces includes that of their potentials, and spectra wouldn't show it as it stands. Members can differ in their site and coverage, and their own records have the known errors."], "members": [{"member": "SiH2Cl2", "note": "2p3/2 of Si in SiH2, bonded to 2 H, and to 2 O of the surface; counted from free SiH2Cl2's Si bonded to 2 H and 2 Cl; its own record has a doubt; its sort is unchecked against measurements. Its energy was slow to settle, as La₂O₃'s is without a hole too.", "r²SCAN": -2.58, "HSE06": -2.55, "PBEsol": -2.66}, {"member": "SiH2I2", "note": "2p3/2 of Si in H2ISi, bonded to 2 H and I, and to O of the surface; counted from free SiH2I2's Si bonded to 2 H and 2 I; its own record has a doubt; its sort is unchecked against measurements. Its energy was slow to settle, as La₂O₃'s is without a hole too.", "r²SCAN": -3.05, "HSE06": -3.04, "PBEsol": -3.09}], "agreement": {"margin": 0.1, "all methods": {"on_each_member's_sign": {"agree": 2, "disagree": 0}, "on_each_pair's_order": {"agree": 1, "disagree": 0}}, "HSE06 against r²SCAN": {"on_each_member's_sign": {"agree": 2, "disagree": 0}, "on_each_pair's_order": {"agree": 1, "disagree": 0}, "mean_difference": 0.02, "mean_absolute_difference_as_percent_of_the_mean_size": 0.7, "mean_absolute_difference_in_changes_between_members_as_percent_of_their_mean_size": 4.3}, "PBEsol against r²SCAN": {"on_each_member's_sign": {"agree": 2, "disagree": 0}, "on_each_pair's_order": {"agree": 1, "disagree": 0}, "mean_difference": -0.06, "mean_absolute_difference_as_percent_of_the_mean_size": 2.1, "mean_absolute_difference_in_changes_between_members_as_percent_of_their_mean_size": 8.5}}}, {"quantity": "shift from the substrate's own line, of a surface atom that the species has changed, in eV", "methods_and_checks": ["Plane-wave PAW DFT in VASP 6.6.1, as the difference of total energies with and without a core hole, corrected on a surface for the hole's periodic images. Each functional takes the same structure, which r²SCAN+rVV10 in our DFT code relaxed, mostly from a learned potential's proposal. Each element's binding energies are tied to one measured line, so the functionals' agreement on their size shows little, and it's their changes between members that test them. The runs have a frozen core, and on our test molecules r²SCAN's 2p shifts of Al, Si, P and S were on average 6 to 7% larger than all-electron PySCF's, by up to 0.6 eV, and some metals' were off by as large a share or more. A small shift whose initial- and final-state parts nearly cancel can be off by a larger one. A member with unlike atoms of an element gives the sort that its note names. Unless the quantity names an element, that atom can be of another element from one member to the next, as the one that binds comes first. Outside metals each face has its own zero, its vacuum level, so a change of binding energy between faces includes that of their potentials, and spectra wouldn't show it as it stands. Members can differ in their site and coverage, and their own records have the known errors."], "members": [{"member": "SiH2Cl2", "note": "1s of surface O bonded to H and 2 La, and to Si of the species; its own record has a doubt; its sort is unchecked against measurements. Its energy was slow to settle, as La₂O₃'s is without a hole too.", "r²SCAN": 4.47, "HSE06": 4.52, "PBEsol": 4.12}, {"member": "SiH2I2", "note": "1s of surface O bonded to 3 La, and to Si of the species; its own record has a doubt; its sort is unchecked against measurements. Its energy was slow to settle, as La₂O₃'s is without a hole too.", "r²SCAN": 1.84, "HSE06": 1.85, "PBEsol": 1.67}], "agreement": {"margin": 0.1, "all methods": {"on_each_member's_sign": {"agree": 2, "disagree": 0}, "on_each_pair's_order": {"agree": 1, "disagree": 0}}, "HSE06 against r²SCAN": {"on_each_member's_sign": {"agree": 2, "disagree": 0}, "on_each_pair's_order": {"agree": 1, "disagree": 0}, "mean_difference": 0.03, "mean_absolute_difference_as_percent_of_the_mean_size": 1.0, "mean_absolute_difference_in_changes_between_members_as_percent_of_their_mean_size": 1.5}, "PBEsol against r²SCAN": {"on_each_member's_sign": {"agree": 2, "disagree": 0}, "on_each_pair's_order": {"agree": 1, "disagree": 0}, "mean_difference": -0.26, "mean_absolute_difference_as_percent_of_the_mean_size": 8.2, "mean_absolute_difference_in_changes_between_members_as_percent_of_their_mean_size": 6.8}}}]}